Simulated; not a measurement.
{"formula": "Bi4Ti3O12", "space_group": "Cc", "property": "refractive index and optical absorption", "method": {"name": "r²SCAN with spin–orbit coupling, by independent particles, with the shift that would give HSE06's gap without the coupling, and without excitons, local fields or phonons", "program": "dft", "known_error": "In our tests it missed 15 measured gaps of compounds of Tl, Pb or Bi by 0.4 eV on average, mostly too low, and eight refractive indices were 4% too high."}, "notes": ["Each transition is smeared by 0.1 eV, which limits how well an onset is placed.", "The onsets share the error of HSE06's gap. In our tests on 25 oxides of early transition metals to which it gave 2 to 4 eV, HSE06 missed the measured gap, mostly an edge of absorption, by 0.4 eV on average, and was usually too wide.", "The remaining notes are on the crystal's structure and ground state.", "With spin–orbit coupling a gap in r²SCAN is usually too narrow, so it needn't be nearer the real one than the gap without."], "caution": "The crystal's structure or ground state is in some doubt; see the notes after the results.", "structure": {"cell": {"a": 33.182, "b": 5.397, "c": 5.457, "beta": 90.08}, "sites": [["Bi", "4a", 0, 0.2411, 0], ["Bi", "4a", 0.0768, 0.2506, 0.4926], ["Bi", "4a", 0.2231, 0.2552, 0.474], ["Bi", "4a", 0.3564, 0.2501, 0.4682], ["Ti", "4a", 0.161, 0.2487, 0.9239], ["Ti", "4a", 0.2917, 0.2468, 0.9266], ["Ti", "4a", 0.4182, 0.2478, 0.921], ["O", "4a", 0.0394, 0.4969, 0.2196], ["O", "4a", 0.0395, 0.0021, 0.7149], ["O", "4a", 0.1088, 0.2155, 0.9177], ["O", "4a", 0.1687, 0.4665, 0.6263], ["O", "4a", 0.1787, 0.0148, 0.1738], ["O", "4a", 0.234, 0.3142, 0.879], ["O", "4a", 0.2844, 0.0405, 0.6053], ["O", "4a", 0.3014, 0.4702, 0.1718], ["O", "4a", 0.3503, 0.1766, 0.8757], ["O", "4a", 0.4014, 0.4706, 0.1771], ["O", "4a", 0.4148, 0.0499, 0.6033], ["O", "4a", 0.471, 0.301, 0.9094]], "relaxed_in": "r²SCAN", "starting_structure": "a calculated one from the Materials Project"}, "values": {"refractive_index_at_long_wavelengths": 2.43, "electronic_permittivity": 5.9, "refractive_index_at_589_nm": 2.53, "refractive_index_at_589_nm_by_polarisation": {"at 40° from c": 2.5, "at 40° from a": 2.51, "along b": 2.57}, "birefringence_at_long_wavelengths": 0.058, "birefringence_at_589_nm": 0.07, "abbe_number": 19, "onset_of_direct_absorption_at_1_per_μm_eV": 3.95, "onset_above_band_gap_eV": 0.39, "onset_of_direct_absorption_at_10_per_μm_eV": 4.27, "direct_absorption_at_589_nm_per_μm": 0, "efficiency_of_an_ideal_solar_cell_0.5_μm_thick_by_direct_absorption_percent": 0.1}, "measured": ["Measured on Bi4Ti3O12 (phase not stated): refractive index 2.59 (single crystal).", "Measured on Bi4Ti3O12 (phase not stated): refractive index 2.6725 (at 589 nm)."], "ground_state": {"method": "r²SCAN", "program": "dft", "energy_above_hull_meV_per_atom": 0, "magnetic_order": "none"}, "notes_on_the_results": {"notes": ["Every transition is moved up by 1.06 eV, which without the coupling would make the least direct gap 3.92 eV, as in HSE06. The coupling narrows r²SCAN's least direct gap by 0.22 eV, to 2.64 eV, which the shift makes 3.70 eV. It narrows r²SCAN's band gap by 0.22 eV, and the same change turns the 3.79 eV in HSE06 into 3.57 eV.", "Some polarisation reaches 1 per μm at 3.87 eV, and at 4.01 eV all of them do, a spread of 0.14 eV. The first polarisation lies nearly perpendicular to the bc plane and the last at 4° from c, 88° apart.", "Up to 11 eV, the mean ε₂, smoothed, has peaks of 10 at 5.6 eV and 7.6 at 8.6 eV.", "Without the coupling, by the same functional and shift, absorption would reach 1 per μm at 4.14 eV, which is 0.35 eV above its band gap of 3.79 eV; the spread between polarisations would be 0.15 eV; the index at 589 nm would be 2.47; the Abbe number would be 22.3; a film's efficiency would be 0.0%.", "HSE06's own gap with the coupling is 3.31 eV, where this spectrum takes 3.57.", "The remaining notes are on the crystal's structure and ground state.", "The ground state's band edges weren't searched for again with spin–orbit coupling, so its gap with that may be too wide.", "Without spin–orbit coupling, a wide gap in r²SCAN of an oxide of Bi is typically within about 10% of the measured edge of absorption."]}, "run_times": {"this_property": ["r²SCAN single point (38 atoms, 25 k-points): 44 s on 4 vCPUs (AMD EPYC).", "HSE06 single point with band energies (38 atoms, 25 k-points, bands at 4 k-points): 2.0 min on 16 vCPUs (AMD EPYC).", "r²SCAN+SOC single point with band energies (38 atoms, 25 k-points, with a search for the band edges over many further k-points): 75 s on 16 vCPUs (AMD EPYC).", "r²SCAN+SOC single point with independent-particle optics (38 atoms, 49 k-points, 392-point k-mesh for the optics, 276 empty bands): 85 min on 32 vCPUs (AMD EPYC).", "r²SCAN single point with independent-particle optics, 2 runs (38 atoms, 49 k-points, 138 empty bands): 13 min (392-point k-mesh for the optics) and 14 min on 16 vCPUs (AMD EPYC).", "Together these used 54 vCPU-hours."]}}